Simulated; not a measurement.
{"formula": "CuH", "space_group": "P6_3mc", "property": "the elastic constants, and the bulk, shear and Young's moduli", "method": {"name": "small strains, starting from the crystal as relaxed in OFR2", "program": "VASP 6.6.1", "run_in": "OFR2", "as_run": ["VASP strained the relaxed crystal, in OFR2."], "in_general": "The cell is strained slightly along each independent direction, its atoms are relaxed, and the elastic constants are read from the stresses, in the ground state's own method and magnetic order. The moduli are Hill's means for a dense polycrystal at 0 K. They say how a perfect crystal gives at first, and nothing of when it yields or breaks. Our DFT code, VASP or ABINIT gives the forces and stresses, and our own scripts fit the constants to them. Outside our DFT code they also relax the atoms, and they correct VASP's stress for its cutoff."}, "notes": ["VASP strained the relaxed crystal, in OFR2."], "structure": {"cell": {"a": 2.816, "c": 4.518}, "sites": [["Cu", "2b", "1/3", "2/3", 0], ["H", "2b", "1/3", "2/3", 0.3801]], "relaxed_in": "OFR2", "starting_structure": "a measured one from the Crystallography Open Database"}, "values": {"bulk_modulus_in_GPa": 124, "shear_modulus_in_GPa": 36, "Young's_modulus_in_GPa": 98}, "notes_on_the_results": {"notes": ["Elastic constants in GPa (atoms relaxed under strains of about 1%, x along a and y in the plane of a and b): C₁₁ = 173, C₁₂ = 103, C₁₃ = 98.0, C₃₃ = 169, C₄₄ = 36.2.", "A polycrystal, by Hill's mean: bulk modulus 124 GPa, shear modulus 35.8 GPa, Young's modulus 98.0 GPa, Poisson's ratio 0.37."]}, "run_times": {"this_calculation": ["The learned potential PET-OMat, finite-difference Hessian to precondition DFT's relaxation, 4 runs (4 atoms): 8 s each on 4 vCPUs (AMD EPYC), summing to 32 s.", "VASP, OFR2 relaxation in a fixed cell for the elastic constants, 4 runs (4 atoms, 2,025 k-points): from 71 s (3 steps) to 2.5 min (5 steps) on 16 vCPUs, summing to 7.4 min.", "Together these used 2.0 vCPU-hours."]}}